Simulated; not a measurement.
{"material": "amorphous Si₅₆B₂₉Al₁₅ oxynitride with 30% N", "family": "silicate glasses and oxynitrides", "design": {"base": "Si", "second": "B", "second_percent": 29, "third": "Al", "third_percent": 15, "fourth": null, "fourth_percent": 0, "nitrogen": 30}, "nominal_atomic_percent": {"Al": 5.89, "B": 11.38, "N": 18.23, "O": 42.53, "Si": 21.98}, "method": "One cell of this glass, which learned potentials quenched from the melt and DFT then relaxed. One cell's values scatter about the glass's. Springs kept the hot anions from pairing. So fast a quench leaves more disorder than a real glass has, and the composition may really crystallise or unmix. VASP then calculated the cells in r²SCAN+rVV10 at one k-point, without spin. A cell counts as relaxed if no force is over 0.15 eV/Å. A learned potential proposes how the ions follow a strain or a field, and directions in which it slides are pinned. That can leave one cell's modulus a fifth too high. The moduli are Voigt's averages, an upper bound. Neighbours are counted within 1.32 times the cation's usual distance to its three nearest anions, and their means are over the cations. The mean bond length averages each kind of bond's median. The formation energy is from the elements' crystals and molecules, whose runs had their own cutoff and k-meshes, with no correction. The electrons' responses are plain r²SCAN's. The spectrum is of independent electrons on a finer mesh, with the empty bands raised by HSE06's shift. Tauc's line is fitted where α is 30,000 to 200,000 per cm, and no gap is given where it ends well below the cells' lowest transitions. The index is at 633 nm, from ε∞ in a finite field, with that spectrum's dispersion.", "check_against_measurements": {"summary": "Against measurements on dense films and bulk glasses of oxides and oxynitrides, this method's mean error, and its root-mean-square error in a change, were: density 1% low and 5% (45 cases); Young's modulus 18% low and 21% (29 cases); index 1% high and 3% (34 cases); dielectric constant κ 3% low and 37% (76 cases); Tauc gap 13% low and 23% (31 cases, and 1 with no value). Over amorphous materials of all sorts, they were 1% high and 2% for 50 bond lengths, and 1% high and 13% for 53 coordination numbers. No formation energy or thermal conductivity was compared.", "properties": {"density": {"bar": "met", "least_change_taken_as_resolved": "12%"}, "Young's modulus": {"bar": "missed, with an error in a change of 21% (23% among films), against a bar of 11% and 64% for predicting no change", "least_change_taken_as_resolved": "26%"}, "refractive index": {"bar": "missed, with an error in a change of 4.1% among films, against a bar of 3.5% and 19% for predicting no change", "least_change_taken_as_resolved": "7%"}, "dielectric constant κ": {"bar": "missed, with an error in a change of 37% (45% among films), against a bar of 15% and 90% for predicting no change", "least_change_taken_as_resolved": "57%"}, "Tauc gap": {"bar": "missed, with an error in a change of 23%, against a bar of 9% and 39% for predicting no change", "least_change_taken_as_resolved": "26%"}, "mean bond length": {"bar": "missed, with an error in a change of 2.7% among films, against a bar of 2% and 22% for predicting no change", "least_change_taken_as_resolved": "4%"}, "mean coordination number": {"bar": "missed, with an error in a change of 13% (15% among films), against a bar of 10% and 69% for predicting no change", "least_change_taken_as_resolved": "17%"}}}, "caution": "Some of these results are doubtful; see the notes after them.", "atoms_in_the_cell": {"Al": 6, "B": 11, "N": 19, "O": 43, "Si": 23}, "density_g_per_cm3": 2.529, "youngs_modulus_gpa": 100.28, "mean_coordination": 3.7, "mean_bond_length_angstrom": 1.634, "formation_energy_ev_per_atom": -2.226, "bulk_modulus_gpa": 57.613, "shear_modulus_gpa": 41.441, "failures": [], "structure_from_the_learned_potential": {"cubic_cell_side_angstrom": 10.765, "positions_angstrom": {"Al": [[3.1, 2.45, 0.329], [9.274, 4.626, 4.704], [0.749, 8.178, 8.28], [10.119, 0.269, 1.725], [3.551, 2.355, 7.914], [9.966, 0.341, 6.828]], "B": [[6.915, 5.516, 5.695], [6.694, 9.081, 7.715], [5.71, 5.303, 2.752], [8.497, 7.016, 4.081], [0.756, 7.973, 5.259], [5.784, 2.388, 1.274], [10.645, 3.315, 1.226], [6.397, 8.004, 9.709], [5.887, 5.624, 9.03], [5.298, 8.983, 0.91], [6.074, 7.396, 1.543]], "N": [[6.433, 8.246, 0.448], [6.539, 4.279, 9.117], [2.919, 3.744, 1.562], [0.249, 4.375, 5.405], [5.526, 6.011, 5.767], [4.967, 4.477, 3.38], [3.148, 9.978, 2.916], [4.78, 3.49, 7.097], [2.349, 7.578, 9.077], [4.905, 8.095, 2.099], [8.527, 4.156, 3.071], [0.479, 9.078, 4.326], [4.575, 5.821, 8.387], [8.057, 5.977, 4.963], [4.571, 10.135, 0.443], [5.014, 9.098, 4.98], [6.569, 6.095, 2.039], [7.023, 3.017, 1.035], [2.132, 2.463, 6.699]], "O": [[10.227, 2.003, 6.462], [6.698, 0.686, 9.914], [2.471, 0.876, 0.6], [7.247, 8.917, 8.931], [9.02, 6.711, 2.792], [6.148, 0.92, 4.988], [3.986, 0.73, 6.177], [8.592, 8.261, 4.53], [0.387, 3.843, 8.121], [0.157, 9.951, 8.117], [4.883, 2.13, 0.22], [8.975, 0.466, 8.448], [9.738, 2.262, 1.576], [4.201, 1.009, 8.863], [0.853, 0.33, 2.524], [1.251, 6.856, 4.619], [7.845, 1.499, 3.145], [6.617, 8.022, 6.856], [3.211, 2.501, 4.159], [5.402, 1.903, 2.489], [8.527, 4.995, 0.465], [7.073, 2.039, 7.632], [5.001, 8.319, 9.255], [0.28, 4.268, 2.105], [2.85, 5.222, 6.098], [0.413, 3.417, 10.763], [2.575, 3.001, 9.448], [2.284, 4.961, 3.511], [3.88, 7.833, 6.895], [0.084, 7.824, 9.924], [9.98, 10.565, 0.075], [7.259, 4.321, 6.383], [1.739, 0.452, 4.963], [6.666, 6.591, 9.519], [2.017, 8.954, 0.681], [9.167, 10.118, 2.8], [9.194, 10.438, 5.509], [6.13, 10.277, 7.249], [1.7, 6.295, 0.91], [0.53, 1.398, 9.183], [5.993, 10.244, 2.866], [0.51, 7.897, 6.582], [8.523, 2.664, 9.72]], "Si": [[5.325, 10.594, 5.878], [9.561, 9.528, 4.233], [4.355, 5.124, 6.794], [6.405, 3.507, 7.548], [7.75, 1.439, 8.951], [4.699, 9.272, 3.301], [3.518, 3.736, 3.177], [0.926, 2.937, 9.319], [8.238, 2.757, 2.253], [2.962, 10.202, 1.158], [7.621, 3.882, 10.379], [10.367, 0.103, 9.364], [2.781, 1.568, 5.434], [1.556, 7.624, 10.603], [1.587, 10.239, 3.669], [1.758, 4.969, 1.818], [5.084, 0.588, 10.111], [1.623, 5.364, 5.049], [6.36, 0.923, 3.41], [8.226, 5.506, 2.025], [0.571, 3.154, 6.617], [5.261, 7.718, 6.018], [3.913, 7.422, 8.502]]}}, "structure_relaxed_by_dft": {"cubic_cell_side_angstrom": 10.729, "positions_angstrom": {"Al": [[3.092, 2.454, 0.313], [9.181, 4.572, 4.758], [0.736, 8.138, 8.231], [10.098, 0.292, 1.699], [3.549, 2.336, 7.874], [9.941, 0.343, 6.775]], "B": [[6.9, 5.514, 5.665], [6.696, 9.046, 7.698], [5.691, 5.272, 2.748], [8.455, 7.016, 4.052], [0.719, 7.939, 5.226], [5.765, 2.38, 1.263], [10.613, 3.303, 1.229], [6.404, 7.974, 9.702], [5.881, 5.594, 9.007], [5.278, 8.951, 0.909], [6.066, 7.367, 1.549]], "N": [[6.427, 8.233, 0.465], [6.555, 4.255, 9.065], [2.92, 3.743, 1.555], [0.234, 4.374, 5.394], [5.508, 5.988, 5.753], [4.964, 4.449, 3.404], [3.12, 9.938, 2.914], [4.788, 3.468, 7.056], [2.332, 7.547, 9.052], [4.899, 8.055, 2.114], [8.493, 4.142, 3.084], [0.433, 9.037, 4.291], [4.564, 5.792, 8.375], [8.021, 5.987, 4.939], [4.543, 10.102, 0.455], [4.997, 9.074, 4.98], [6.553, 6.057, 2.022], [7.007, 2.997, 1.026], [2.116, 2.466, 6.679]], "O": [[10.17, 2.016, 6.44], [6.679, 0.668, 9.876], [2.447, 0.89, 0.598], [7.256, 8.887, 8.913], [9.013, 6.697, 2.772], [6.099, 0.945, 4.99], [3.953, 0.725, 6.181], [8.484, 8.277, 4.467], [0.375, 3.861, 8.103], [0.194, 9.919, 8.051], [4.868, 2.119, 0.205], [8.964, 0.441, 8.399], [9.709, 2.248, 1.582], [4.181, 0.986, 8.819], [0.846, 0.365, 2.535], [1.263, 6.841, 4.589], [7.803, 1.496, 3.15], [6.605, 7.987, 6.842], [3.187, 2.46, 4.136], [5.36, 1.912, 2.482], [8.538, 4.952, 0.472], [7.081, 2.012, 7.584], [4.998, 8.294, 9.234], [0.276, 4.264, 2.104], [2.84, 5.215, 6.09], [0.434, 3.387, 0.007], [2.587, 3.007, 9.399], [2.288, 4.936, 3.512], [3.868, 7.81, 6.889], [0.057, 7.795, 9.871], [9.997, 10.538, 0.059], [7.281, 4.29, 6.323], [1.71, 0.417, 4.983], [6.659, 6.559, 9.51], [1.976, 8.938, 0.68], [9.123, 10.098, 2.739], [9.132, 10.444, 5.456], [6.122, 10.243, 7.239], [1.681, 6.294, 0.929], [0.558, 1.4, 9.112], [5.955, 10.219, 2.874], [0.458, 7.836, 6.547], [8.523, 2.625, 9.687]], "Si": [[5.299, 10.564, 5.879], [9.485, 9.52, 4.186], [4.345, 5.096, 6.777], [6.419, 3.481, 7.494], [7.741, 1.409, 8.912], [4.671, 9.239, 3.302], [3.521, 3.706, 3.17], [0.937, 2.942, 9.28], [8.209, 2.748, 2.259], [2.931, 10.177, 1.159], [7.624, 3.853, 10.338], [10.367, 0.101, 9.305], [2.746, 1.553, 5.425], [1.525, 7.602, 10.566], [1.558, 10.198, 3.663], [1.756, 4.959, 1.824], [5.061, 0.575, 10.073], [1.609, 5.348, 5.042], [6.317, 0.938, 3.412], [8.216, 5.482, 2.027], [0.559, 3.161, 6.599], [5.244, 7.689, 6.004], [3.899, 7.393, 8.493]]}}, "notes_on_the_results": {"known_limit": "Over the 6 cells of amorphous Si₅₆B₂₉Al₁₅ oxynitride with 30% N, 9 of the 69 B atoms have only two neighbours. The learned potential's fast quench often leaves such atoms, so boron's coordination here, and the properties that depend on it, needn't be a real glass's."}, "run_times": ["melt and quench on the learned potential PET-MAD-S 1.6 (with VASP's single points, to correct its pressure), 6 runs (99 to 102 atoms): 7,046 to 8,603 s each on 4 vCPUs (AMD EPYC).", "r²SCAN+rVV10 relaxation in VASP, 6 runs (99 to 102 atoms): 215 to 395 s each on 16 vCPUs (AMD EPYC, Intel Xeon).", "r²SCAN response to a field in VASP, 4 runs (99 to 102 atoms): 615 to 1,383 s each on 16 vCPUs (AMD EPYC).", "r²SCAN+rVV10 force constants in VASP, 4 runs (99 to 102 atoms): 295 to 563 s each on 16 vCPUs (AMD EPYC, Intel Xeon).", "r²SCAN+rVV10 elastic constants in VASP, 6 runs (99 to 102 atoms): 548 to 1,250 s each on 16 vCPUs (AMD EPYC, Intel Xeon).", "HSE06 levels in VASP, 4 runs (99 to 102 atoms): 81 to 161 s each on 16 vCPUs (AMD EPYC, Intel Xeon).", "r²SCAN optical spectrum in VASP, 4 runs (99 to 102 atoms): 280 to 546 s each on 16 vCPUs (AMD EPYC, Intel Xeon).", "r²SCAN response to a field in VASP (again, by damped steps, as the Born charges had missed their sum rule) (102 atoms): 1,957 s on 16 vCPUs (AMD EPYC)."]}